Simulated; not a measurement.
{"formula": "Sr4N2Se", "space_group": "Cmcm", "property": "lattice thermal conductivity", "of": {"temperature_K": 600}, "method": {"name": "the phonons' Boltzmann equation with three-phonon, four-phonon and isotope scattering, and wave-like tunnelling between branches, on forces from r²SCAN", "program": "The DFT code, phono3py 4.13 and FourPhonon 1.3, with our own scripts for the force constants", "known_error": "In our tests near 300 K, some in PBEsol, crystals that were too anharmonic for this method or had imaginary modes came out at 0.3 to 4 times the measured value."}, "notes": ["The crystal is taken as perfectly ordered, and any mixing of its elements on one kind of site, as in a solid solution, would usually lower the conductivity, and greatly if their masses differ widely.", "An element's sites are numbered in the order in which the structure lists them.", "Wavevectors q are in the reciprocal axes of the conventional cell. After ≡ comes the shortest equivalent one."], "caution": "Some of these results are doubtful; see the notes after them.", "structure": {"cell": {"a": 3.987, "b": 13.074, "c": 12.946}, "sites": [["Sr", "4a", 0, 0, 0], ["Sr", "4c", 0, 0.4362, 0.25], ["Sr", "8f", 0, 0.2652, 0.6028], ["N", "8f", 0, 0.3616, 0.0676], ["Se", "4c", 0, 0.1082, 0.25]], "relaxed_in": "r²SCAN", "starting_structure": "a calculated one from the Alexandria database"}, "values": {"conductivity_W_per_m_K": null}, "ground_state": {"method": "r²SCAN", "program": "dft", "energy_above_hull_meV_per_atom": 29, "magnetic_order": "none"}, "notes_on_the_results": {"notes": ["The conductivity isn't settled, since at 600 K the calculated widths of its phonons are on average 15.6% of their frequencies, counting none as over 100%, and we trust this perturbation theory only up to 8%. Without four-phonon scattering, whose calculated rates are unsure once they are so high, the mean width would be 8.2%. The fitted force constants give no imaginary phonon.", "The solution itself came to 0.81 W/(m K), as a mean over directions. That and the figures below may be far off, and count as no values. In our tests, crystals that were too anharmonic mostly came out at 0.4 to 0.9 times their measured conductivities, but CuI at 4 times. The force constants were fitted to the forces in 100 randomly displaced supercells, with Born charges found by perturbation theory with r²SCAN.", "By direction, the solution came to 1.00 W/(m K) along a, 0.65 along b and 0.79 along c.", "The heat capacity is 1.69 MJ/(m³ K). In displacements as large as classical thermal motion's, the cubic forces are 25% of the harmonic ones. The strongest bonds set that figure, which says little of a loosely held atom. Over all the modes, most of which carry little heat, the phonons' widths are on average 15.6% of their frequencies, and would be 8.2% without four-phonon scattering. Four-phonon collisions make 32% of the scattering of those that carry the heat.", "Half of the heat is carried by phonons below 57 cm⁻¹, and nine tenths below 232, in a spectrum that reaches 449. Half is carried by free paths of over 1.6 nm, in modes that hold 2.5% of the heat capacity. Half is carried by phonons that are faster than 2.2 km/s, and half by those that live longer than 0.98 ps. These medians follow whichever modes still carry the heat, so more scattering can raise them.", "By frequency, in steps of 50 cm⁻¹ from zero, the shares of the heat are 45, 25, 11, 6, 4, 3 and 2%, with 4% above 350. By branch, counted from the lowest at each wavevector, the first 6 carry 13, 19, 15, 3, 2 and 2%, and the other 36 together 46%.", "These are the 8 modes with the largest shares of the heat on this mesh of 650 wavevectors, each with its number of equivalent wavevectors, its frequency, speed and lifetime, and their joint share: branch 3 at q = (0, 0, 1/5), ×2, 23 cm⁻¹, 4.4 km/s, 15 ps, 4.3%; branch 3 at q = (0, 1/5, 0), ×2, 23 cm⁻¹, 4.4 km/s, 7.6 ps, 2.2%; branch 1 at q = (0, 0, 1/5), ×2, 12 cm⁻¹, 2.3 km/s, 27 ps, 2.2%; branch 2 at q = (1/13, 1/5, 0), ×4, 23 cm⁻¹, 2.7 km/s, 9.9 ps, 2.1%; branch 3 at q = (0, 1/5, 1/5), ×4, 33 cm⁻¹, 4.4 km/s, 3.8 ps, 2.0%; branch 2 at q = (0, 1/5, 1/5), ×4, 17 cm⁻¹, 2.2 km/s, 14 ps, 1.9%; branch 2 at q = (1/13, 1/5, 1/5), ×8, 27 cm⁻¹, 2.6 km/s, 4.8 ps, 1.7%; branch 3 at q = (1/13, 0, 1/5), ×4, 37 cm⁻¹, 4.4 km/s, 2.4 ps, 1.4%. The modes nearest Γ also stand for the longer waves that the mesh misses, so their shares, and those of the lowest frequencies, depend on the mesh. The four-phonon rates are sampled at random, so the lifetime and share of a mode that is scattered mostly that way can be far off.", "It would be 40% higher without four-phonon scattering, the same with one isotope of each element, and 1% lower by relaxation times, which treat every collision as resisting the flow. Tunnelling between modes gives 47% of it, or 0.38 W/(m K), which is left out of the shares of the heat above. Our own correction for the longest sound waves, which phono3py's mesh samples poorly, gives 5% of the conductivity. In grains of 100 nm, whose walls scatter every phonon, it is 0.77 W/(m K), or 95% as much. That includes 0.38 W/(m K) of tunnelling, which was calculated again with the walls' scattering added to the modes' widths. Of the heat in those grains, tunnelling aside, half is carried below 64 cm⁻¹ and nine tenths below 247, and the lowest three branches carry 43%. With tunnelling, the conductivity within such a grain is 0.98 W/(m K) along a, 0.62 along b and 0.73 along c. Tunnelling isn't calculated again for the mean values without four-phonon scattering and with one isotope of each element, but is held at 0.38 W/(m K).", "By the fitted force constants, the lowest optical mode at Γ is 40 cm⁻¹, moving the atoms mostly along a, with 87% of its kinetic energy on Sr (67% on Sr1 and 19% on Sr3) and 12% on N; and the lowest mode of the waves that double the cell, at the zone-boundary point q = (1, 0, 0) ≡ (0, 1, 0), is 17 cm⁻¹, moving the atoms mostly along a, with 89% of its kinetic energy on Sr (74% on Sr1 and 12% on Sr2). Under 40 cm⁻¹ the fit can be off by tens of cm⁻¹, and can hide a weak instability. A mode can be low because its atoms are heavy, so these shares needn't show which atom is held most loosely.", "At 600 K its phonons are strongly damped. Heat then also shifts their frequencies, which is left out, and can change the value by a third or more.", "A separate calculation of its harmonic spectrum, by frozen waves, found no imaginary mode at its own wavevectors.", "The remaining notes are on the crystal's structure and ground state.", "At its size, the gap in r²SCAN is typically 20 to 40% too narrow, by our tests, and can be under half the real one."]}, "run_times": {"this_property": ["Drawing of randomly displaced supercells: 1 s on 4 vCPUs (AMD EPYC).", "r²SCAN single point, 104 runs: from 10 s (42 atoms, 2×2×2 k-mesh) to 57 s (70 atoms, 16 k-points) on 16 vCPUs (AMD EPYC), summing to 34 min.", "r²SCAN DFPT permittivity and Born charges with their ground state (14 atoms, 80 k-points, further k-points of its own for the field's response): 95 s on 16 vCPUs (AMD EPYC).", "phono3py and FourPhonon, phonon Boltzmann transport with three-phonon scattering and randomly sampled four-phonon processes, after a fit of force constants to given forces (14 atoms, 650 three-phonon q-points): 6.0 min on 16 vCPUs (AMD EPYC).", "Together these used 11 vCPU-hours."]}}